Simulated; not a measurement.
{"formula": "PbPu2O6", "space_group": "C2/m", "property": "refractive index and optical absorption", "method": {"name": "r²SCAN by independent particles, moved to HSE06's gap, without excitons, local fields, phonons or spin–orbit coupling", "program": "dft", "known_error": "We have no test on magnets, and in our tests on 54 other crystals with direct gaps over 1.2 eV, it missed the refractive index measured below the gap by 3% on average."}, "notes": ["Spin–orbit coupling, which is left out, splits a partly filled f shell, and may change the gap and this spectrum markedly.", "The onsets share the error of HSE06's gap. We have no test on such magnets, and in our tests on four magnetic dioxides of actinides HSE06 missed the measured gap by 0.3 eV on average.", "The remaining notes are on the crystal's structure and ground state.", "A partly filled 5f shell has several states in r²SCAN, and a calculation can end in one that is up to 0.1 eV per atom above the lowest, with another gap and another ranking of the magnetic orders.", "r²SCAN puts the filled 5f levels of plutonium too high and the empty ones too low, so the real gap may be much wider than r²SCAN's, as it was by 1.5 to 2 eV in our tests of three dioxides.", "r²SCAN can choose the wrong magnetic order, or give one to a crystal that really has none."], "caution": "Some of these results are doubtful; see the notes after them.", "structure": {"cell": {"a": 11.691, "b": 4.314, "c": 7.696, "beta": 125.82}, "sites": [["Pb", "2a", 0, 0, 0], ["Pu", "4i", 0.1775, 0, 0.6027], ["O", "4i", 0.0073, 0, 0.6773], ["O", "4i", 0.2756, 0, 0.4138], ["O", "4i", 0.3457, 0, 0.8836]], "relaxed_in": "r²SCAN", "starting_structure": "a calculated one from the Alexandria database"}, "values": {"refractive_index_at_long_wavelengths": 2.09, "electronic_permittivity": 4.36, "refractive_index_at_589_nm": 2.17, "refractive_index_at_589_nm_by_polarisation": {"at 23° from c": 2.0, "along b": 2.09, "at 59° from a": 2.39}, "birefringence_at_long_wavelengths": 0.367, "birefringence_at_589_nm": 0.397, "abbe_number": 16, "onset_of_direct_absorption_at_1_per_μm_eV": 3.14, "onset_above_band_gap_eV": 0.1, "onset_of_direct_absorption_at_10_per_μm_eV": 3.32, "direct_absorption_at_589_nm_per_μm": 0, "efficiency_of_an_ideal_solar_cell_0.5_μm_thick_by_direct_absorption_percent": 3.2}, "ground_state": {"method": "r²SCAN", "program": "dft", "energy_above_hull_meV_per_atom": 117, "magnetic_order": "antiferromagnetic"}, "notes_on_the_results": {"notes": ["Every transition is moved up by 1.85 eV, which makes the least direct gap 3.05 eV, as in HSE06. That is also its band gap, to within 0.02 eV.", "The transition across r²SCAN's least direct gap is forbidden or nearly so: its Kane energy 2|p|²/m is under 0.01 eV. No transition at that point up to 3.0 eV higher has a mean Kane energy of 1 eV.", "Some polarisation reaches 1 per μm at 3.09 eV, and at 3.30 eV all of them do, a spread of 0.22 eV. The first polarisation lies nearly perpendicular to the ab plane and the last at 20° from c, 62° apart. In between, the strongest absorption falls back to 1.8 per μm, at 3.21 eV.", "Up to 10 eV, the mean ε₂, smoothed by 0.1 eV, has peaks of 1.8 at 3.4 eV, 1.5 at 4.5 eV, 6.2 at 8.5 eV and 6.1 at 9.5 eV.", "Sunlight (AM1.5G) offers 1.6 mA/cm² above the band gap of 3.04 eV, of which a film 500 nm thick on a mirror, with no reflection at its front, absorbs 1.3. With only the radiative loss of a perfect absorber with that gap, a film's efficiency would be 3.2%. That is as uncertain as the absorption near the edge.", "The shift exceeds the gap that it corrects, so the strength of the absorption near the edge is uncertain. Where that absorption is strong, the index is uncertain too, even at long wavelengths. In a magnet one shift for all transitions is crude, and those within an ion's own shell, which colour many such crystals, are missing. With Pb and Pu, spin–orbit coupling could lower the edge by anything from almost nothing to about 1.2 eV, and no value from this spectrum is corrected for that. If p, d or f levels of Pb and Pu form a band edge, spin–orbit coupling mixes them, which can brighten a weak or forbidden transition, though not one that parity forbids, and can shrink the spread between polarisations. r²SCAN misplaces the f levels of Pu, so the transitions from or to them are unreliable.", "The remaining notes are on the crystal's structure and ground state.", "The ground state's moments on plutonium are the spins alone, without the orbital moments that spin–orbit coupling brings. The real moments on plutonium, and their order, may be quite different, or they may vanish."]}, "run_times": {"this_property": ["HSE06 single point with band energies, 2 runs (18 atoms, 24 k-points, bands at 5 k-points, spin-polarised): 5.5 to 8.3 min each on 16 vCPUs.", "PBEsol+U single point, 2 runs (18 atoms, 12 k-points, spin-polarised): 39 to 41 s each on 4 vCPUs (Intel Xeon).", "PBEsol+U search for the lowest filling of the orbitals (18 atoms, 12 k-points, spin-polarised, light settings): 2.5 min on 4 vCPUs (Intel Xeon).", "r²SCAN single point with independent-particle optics, 2 runs (18 atoms, 144 k-points, spin-polarised): 74 s (1 k-point for the optics, 73 empty bands) and 16 min (111 empty bands, k·p interpolation between the k-points) on 16 vCPUs (Intel Xeon).", "Together these used 8.5 vCPU-hours."]}}